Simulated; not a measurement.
{"formula": "RhIrPt6", "space_group": "P4/mmm", "property": "orbital make-up of the electronic states", "method": {"name": "r²SCAN, with Löwdin's projections of the states", "program": "our DFT code", "known_error": "In our tests on 61 crystals, our DFT code and VASP agreed within 0.05 eV on a centre and 1 point on a share nine times in ten, but another choice of orbitals often changes a share by 10 to 60% of itself, and typically moves a centre by 0.1 eV, or by 0.3 for an early metal's d and 0.7 for a metal's p."}, "notes": ["Our DFT code projects the states on free atoms' orbitals, made orthogonal by Löwdin's method, and our own script averages over energy, so counts and shares are approximate.", "A shell's centre is the mean energy of the middle 80% of its filled states, over all its element's atoms, and its marks are the means around their 10% and 90% points. Its count includes its share of the bonds, so a formally empty shell has one too.", "Energies are from the Fermi level, and states are counted down to −12 eV. A shell may have gaps between its marks, so its centre is a mean and needn't be a level. Weight in a distant band can pull a mark far out, and the centre too.", "Densities of states are of both spins, and are converged to about 5%, except beside narrow peaks and in dips. Those at the Fermi level are averaged over about 0.1 eV, so beside a steep edge they take in its tail.", "The rest of the states lies in shells that aren't named, such as most elements' outer s, or in no orbital, as between the atoms. Most metals' empty p shells aren't projected on, so their neighbours' counts and shares take in part of that weight.", "These states are calculated without spin–orbit coupling, which would split Ir 5d and Pt 5d."], "values": {"filled_shells": {"Rh 4d": {"electrons_per_atom": 8.2, "centre_eV": -2.56, "lower_mark_eV": -5.7, "upper_mark_eV": -0.4}, "Ir 5d": {"electrons_per_atom": 7.9, "centre_eV": -3.23, "lower_mark_eV": -6.5, "upper_mark_eV": -0.5}, "Pt 5d": {"electrons_per_atom": 8.9, "centre_eV": -3.72, "lower_mark_eV": -6.4, "upper_mark_eV": -0.8}}, "states_at_the_fermi_level_per_eV_per_atom": 1.6, "mean_states_per_eV_per_atom_in_ranges_from_the_fermi_level": {"−1.5 to 0 eV": 1.24, "−0.3 to 0 eV": 1.57, "0 to 0.3 eV": 1.57, "0 to 1.5 eV": 0.71}, "shares_at_the_fermi_level_percent": {"Pt 5d": 66, "Rh 4d": 16, "Ir 5d": 15, "the rest": 4}, "states_at_the_fermi_level_per_eV_per_atom_of_its_element": {"Rh 4d": 2.01, "Ir 5d": 1.89, "Pt 5d": 1.41}}, "structure": {"cell": {"a": 3.91, "c": 7.827}, "sites": [["Rh", "1a", 0, 0, 0], ["Ir", "1b", 0, 0, 0.5], ["Pt", "1c", 0.5, 0.5, 0], ["Pt", "1d", 0.5, 0.5, 0.5], ["Pt", "4i", 0, 0.5, 0.2506]], "relaxed_in": "r²SCAN", "starting_structure": "a calculated one from the Alexandria database"}, "ground_state": {"method": "r²SCAN", "program": "our DFT code", "energy_above_hull_meV_per_atom": 51, "magnetic_order": "none"}, "notes_on_the_results": {"notes": ["Within 1.5 eV of the Fermi level the density of states, per eV and atom and averaged over about 0.1 eV, is highest (1.61) at −0.05 eV. Within 1.5 eV of the Fermi level it is lowest (0.27) at +1.35 eV."]}, "run_times": {"this_property": ["Our DFT code, r²SCAN single point with density of states (8 atoms, 405 k-points, 2,601-point k-mesh for the density of states): 15 s on 16 vCPUs (AMD EPYC)."]}}